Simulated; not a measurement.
{"title": "HF replacing SH on (*N)₂(*NH)Si(SH), with H₂O as the proton's relay, on β-Si₃N₄(0001) with 6.0 NH₂ and 6.0 NH per nm²", "sort": "exchange of an end group", "process": "chemical etching, by neutral molecules or atoms in a vacuum, with no ions, light or solvent", "equation": "(*N)₂(*NH)Si(SH) + HF(g) + H₂O(g) → (*N)₂(*NH)SiF + H₂O(g) + H₂S(g)", "notation": "A star marks an atom that is bound to the rest of the solid, a dot a dangling bond, and (g) one molecule or atom in the gas.", "surface": "β-Si₃N₄(0001) with 6.0 NH₂ and 6.0 NH per nm². On the reacting Si atom, SH took the place of NH₂.", "molecules": ["HF, hydrogen fluoride", "H₂O, water"], "series": [{"series": "A molecule breaks one of a surface atom's bonds (the etchant: HF; the surface: β-Si₃N₄(0001) with 6.0 NH₂ and 6.0 NH per nm²; the site: 1; the bond: to SH; the atom's end groups: (SH); the atom's bonds to the solid: 3)", "what_changes": "the proton's relay", "here": "H₂O"}, {"series": "A molecule breaks one of a surface atom's bonds (the etchant: HF; the proton's relay: H₂O; the surface: β-Si₃N₄(0001) with 6.0 NH₂ and 6.0 NH per nm²; the site: 1; the atom's bonds to the solid: 3; the kind of bond: an end group's)", "what_changes": "the atom's end groups", "here": "(SH), bond to SH"}, {"series": "A molecule breaks one of a surface atom's bonds (the etchant: HF; the proton's relay: H₂O; the atom's end groups: (SH); the atom's bonds to the solid: 3; the kind of bond: an end group's)", "what_changes": "the surface and its site", "here": "β-Si₃N₄(0001) with 6.0 NH₂ and 6.0 NH per nm²; site 1; (*N)₂(*NH)Si(SH); bond to SH"}], "method": {"slab": "The slab was cut from the bulk crystal, with five atomic planes. Its lowest layers are held at the bulk's places, and their cut bonds are capped with H. Its top was annealed with the learned potential PET-MAD-S 1.6, and r²SCAN+rVV10 then chose among several forms. For this record DFT relaxed all but the 60 held atoms of the slab's 158 (Si₄₅N₆₈H₄₄S), in a periodic cell of 13.16 by 13.16 Å at 120° (1.50 nm²) that is 25 Å high. The cell's sides and the held atoms' places were set beforehand, with our DFT code, another plane-wave PAW code.", "dft": "Plane-wave PAW DFT in VASP 6.6.1, with a cutoff of 500 eV, the Γ point alone, Gaussian smearing of 0.01 eV and a dipole correction. Each gas is one molecule in a box, at the same cutoff. The PAW datasets are VASP's F_GW_new, H_GW, N_GW_new, O_GW_new, S_h and Si, whose projectors are applied in real space on slabs. Structures were converged on r²SCAN+rVV10's own forces, to 0.03 eV/Å unless a doubt says otherwise, by our optimiser, in which a learned potential only chooses the next point. A few later relaxations took BFGS steps instead. Each energy is then a single point from a fresh start, with its total moment held at a whole number. Where a closed shell on a slab had orbitals that polarise easily, or a narrow gap, a start with opposed moments was tried too, and a triplet if that won, if the gap was narrow or, in r²SCAN+rVV10, if one atom had filled and empty levels close together. A molecule with a small gap was tried at other total moments. Other methods began from r²SCAN+rVV10's moments, and on a slab kept an open shell's total. The lowest state is given, and that search can miss a lower one. The values in HSE06-D3(BJ), rev-vdW-DF2 and RPBE are such single points on r²SCAN+rVV10's structures, and not those methods' own minima or saddles. RPBE has no dispersion term, so can put a state that dispersion binds, as it does a large adsorbed molecule, far too high. Short launches in RPBE start each run, seed its spins, and print the charges of r²SCAN+rVV10's orbitals, which they then hold still. Their energies and forces, of which VASP can warn, aren't used. HSE06's exact exchange is on VASP's coarser grid (PRECFOCK = Fast), which by an estimate puts about 1% of such cases off by 0.02 to 0.05 eV, or over 10% of a small value.", "search": "Paths were searched with the potential PET-MAD (PET-MAD-S 1.6, learned from r²SCAN without spin), with D3(BJ) added. From 1 choice of reacting atoms it relaxed 179 poses with the bonds half made, tried to climb from 26 of them to saddles, and drove the bonds from 42 other starts, and found 6 paths, repeats included. 3 of the lowest paths were then tried in DFT. Each saddle has a negative curvature in DFT, and was followed down on both sides. A lower path, or another reaction altogether, may exist. Any barrier between the gas and the path's start wasn't searched for in DFT. Beside those counts, a second search from 40 new starts, with another learned potential, offered DFT no further path. The lowest product was also sought by a second search, from new starts. Adsorbed forms were then sought again, by 350 relaxations on PET-MAD, this time also keeping those in which a proton passes to a base. Some began on the nearby NH₂ groups, which was only tried for hydrogen halides. DFT relaxed 4 of the new forms, which gave the adsorbed complex. ", "zero_point_terms": "They are harmonic, from the vibrations of 19 atoms at and around the reacting bonds, with all the others held. DFT's are from central differences of 0.03 Å, which soften the turning of an X–H, so that a free H₂'s or HF's reads up to about 200i cm⁻¹. "}, "known_errors": ["Where 17 saddles from the same search were set against experiments, mostly for small molecules on silicon and metals, r²SCAN+rVV10's energy from the gas was off by 0.38 eV on average (70% of their mean size), and too low in 16. Against seven measured activation energies of eliminations from silanes, halodisilanes and germanes in the gas, r²SCAN+rVV10 with zero-point terms was off by 0.18 eV on average (8%), and missed our mark on the changes between like reactions (0.28 eV off, or about 100% of their mean size). On those molecules ωB97M-V (7%) and CCSD(T) (5%) met our marks. The highest step of one atom's removal didn't predict the measured activation energies of eight whole etches of Si and SiO₂, and missed our mark. Three of those, all by halogens or their atoms, had a stage for which no path to a stable product was found, and the other five were off by 0.8 eV on average (about 80%). These checks, and any counts of repeated searches, are from calculations in our DFT code, another code. The quickest 26 of 28 steps that were searched afresh in both codes had the same sort of outcome, though in one a search found only a part of the path. Their r²SCAN+rVV10 barriers and other energies differed by a mean 0.018 eV (under 2%), and by at most 0.05 eV but for two reaction energies (0.13 and 0.28 eV), whose searches probably found different products. The other 2 weren't compared.", "In a random 44 steps with a whole barrier, a harder search from another seed moved that by a mean 0.04 eV (3%), and lowered no highest saddle by over 0.05 eV, but in two it found only a barrier 0.3 or 0.5 eV (5 or 48%) higher. Of eight with a partial or stray path, it lowered one by 1.05 eV (75% of those barriers' mean). Of 11 with no barrier, it gave a saddle in one. ", "Energies are electronic ones, extrapolated to no smearing, with no zero-point, thermal or entropy terms and no spin–orbit coupling. They hold for this slab and coverage, and the slab's size wasn't varied for this case.", "A lower adsorbed form may still lie nearby. "], "doubts": ["The crystal's own narrow channels run straight through the slab, to its held back.", "Some of these results are doubtful; see the notes after them."], "reacting_bonds": {"mechanism_searched": "The reacting Si atom gains F, and the S atom from which it parts gains H. The proton goes by way of H₂O, which takes it and gives up one of its own.", "site_and_mechanism": "by a relay", "bonds_to_form": ["Si85–F159", "O161–H160", "S157–H162"], "bonds_to_break": ["F159–H160", "O161–H162", "Si85–S157"]}, "outcome": "Three saddles were found on the path. On the way other bonds change, and later change back (in intermediate 1, N139–H163 formed, and O161–H163 parted). A proton is held on the way by the surface's own N, so the surface helps this path as a base or a relay would. A neighbouring NH₂ holds one of the water's protons while the F displaces the SH as an ion, and the water then relays it. Saddle 1 is only a flat point as the F binds, whose unstable mode is mostly another NH₂'s. ", "values": [{"quantity": "barrier", "definition": "The energy of saddle 2 less that of the adsorbed complex. It's the path's largest rise from a minimum to a later saddle. The path itself starts 0.30 eV above the latter, and no barrier between those two was calculated.", "eV": {"r²SCAN+rVV10": 1.51, "HSE06-D3(BJ)": 1.59, "rev-vdW-DF2": 1.45, "RPBE": 1.55}, "agreement": "The slab's 3 methods with dispersion span 0.14 eV, or 9% of r²SCAN+rVV10's value.", "zero_point_term_to_add_eV": {"r²SCAN+rVV10": 0.07}}, {"quantity": "saddle's energy from the gas", "definition": "The energy of saddle 2 less that of the reactants apart. It's negative where the saddle lies below the gas's level. Each method takes its own largest such value, among the sound states that it calculated, so in RPBE it's from the reactants apart to saddle 1.", "eV": {"r²SCAN+rVV10": 0.03, "HSE06-D3(BJ)": 0.26, "rev-vdW-DF2": 0.12, "RPBE": 0.93}, "agreement": "The slab's 3 methods with dispersion agree on the sign, and span 0.23 eV.", "zero_point_term_to_add_eV": {"r²SCAN+rVV10": 0.23}}, {"quantity": "reverse barrier", "definition": "The energy of saddle 2 less that of the path's end. It's the largest such rise on the way back from the path's end.", "eV": {"r²SCAN+rVV10": 1.79, "HSE06-D3(BJ)": 1.76, "rev-vdW-DF2": 1.67, "RPBE": 2.19}, "agreement": "The slab's 3 methods with dispersion span 0.12 eV, or 7% of r²SCAN+rVV10's value.", "zero_point_term_to_add_eV": {"r²SCAN+rVV10": 0.13}}, {"quantity": "adsorption energy", "definition": "The energy of the adsorbed complex less that of the reactants apart. It's negative where the gas binds, before it reacts. Only places near the reacting sites were searched.", "eV": {"r²SCAN+rVV10": -1.48, "HSE06-D3(BJ)": -1.33, "rev-vdW-DF2": -1.33, "RPBE": -0.62}, "agreement": "The slab's 3 methods with dispersion agree on the sign, and span 0.15 eV, or 10% of r²SCAN+rVV10's value. RPBE, without dispersion, has the same sign as r²SCAN+rVV10.", "zero_point_term_to_add_eV": {"r²SCAN+rVV10": 0.16}}, {"quantity": "reaction energy", "definition": "The energy of the products apart less that of the reactants apart. It's negative where the step releases energy. The surface after was relaxed from this path's end, and may not be in its lowest form.", "eV": {"r²SCAN+rVV10": -0.92, "HSE06-D3(BJ)": -0.69, "rev-vdW-DF2": -0.8, "RPBE": -1.08}, "agreement": "The slab's 3 methods with dispersion agree on the sign, and span 0.23 eV, or 25% of r²SCAN+rVV10's value. RPBE, without dispersion, has the same sign as r²SCAN+rVV10.", "zero_point_term_to_add_eV": {"r²SCAN+rVV10": -0.05}}, {"quantity": "reaction energy to the lowest product found", "definition": "The same equation's energy, to the lowest product found, which DFT reached by another path. No path to that product is given. This case's series take this value. Its route or site: by a relay. In it Si85 is bonded to F159, N99, N94 and N79; F159 is bonded to Si85.", "eV": {"r²SCAN+rVV10": -0.94, "HSE06-D3(BJ)": -0.71, "rev-vdW-DF2": -0.83, "RPBE": -1.1}, "agreement": "The slab's 3 methods with dispersion agree on the sign, and span 0.23 eV, or 24% of r²SCAN+rVV10's value. RPBE, without dispersion, has the same sign as r²SCAN+rVV10."}, {"quantity": "reaction energy before anything leaves", "definition": "The energy of the path's end less that of the reactants apart.", "eV": {"r²SCAN+rVV10": -1.76, "HSE06-D3(BJ)": -1.5, "rev-vdW-DF2": -1.55, "RPBE": -1.27}, "agreement": "The slab's 3 methods with dispersion agree on the sign, and span 0.26 eV, or 15% of r²SCAN+rVV10's value. RPBE, without dispersion, has the same sign as r²SCAN+rVV10.", "zero_point_term_to_add_eV": {"r²SCAN+rVV10": 0.1}}, {"quantity": "desorption energy of what leaves", "definition": "The energy of the products apart less that of the path's end. It includes the surface's relaxation afterwards, and no barrier to it was searched for.", "eV": {"r²SCAN+rVV10": 0.84, "HSE06-D3(BJ)": 0.81, "rev-vdW-DF2": 0.75, "RPBE": 0.18}, "agreement": "The slab's 3 methods with dispersion agree on the sign, and span 0.09 eV, or 11% of r²SCAN+rVV10's value. RPBE, without dispersion, has the same sign as r²SCAN+rVV10.", "zero_point_term_to_add_eV": {"r²SCAN+rVV10": -0.15}}], "rate_constants": {"about": "log₁₀ of rates in s⁻¹ over one saddle at one site, by harmonic transition-state theory. Each takes its method's energies, and r²SCAN+rVV10's quantum vibrations of the atoms that the zero-point terms cover, with those under 50 cm⁻¹ raised to that. The spread is that of the methods with dispersion. It isn't the whole error, since tunnelling, other paths, anharmonic motion and the other atoms' entropy are left out. None is given where a barrier is too low for the theory, or from a molecule that the method binds by under 3kT. They haven't been checked against measurements, and aren't rates of growth or etching.", "tables": [{"of": "From the adsorbed complex over saddle 2. The molecule can desorb instead, so this doesn't rank gases by how readily they react.", "rates": [{"celsius": 25, "log10_per_second": {"r²SCAN+rVV10": -14.2, "HSE06-D3(BJ)": -15.5, "rev-vdW-DF2": -13.3, "RPBE": -14.9}, "spread_in_decades": 2.2}, {"celsius": 250, "log10_per_second": {"r²SCAN+rVV10": -2.7, "HSE06-D3(BJ)": -3.5, "rev-vdW-DF2": -2.2, "RPBE": -3.1}, "spread_in_decades": 1.3}, {"celsius": 600, "log10_per_second": {"r²SCAN+rVV10": 3.4, "HSE06-D3(BJ)": 2.9, "rev-vdW-DF2": 3.7, "RPBE": 3.1}, "spread_in_decades": 0.8}]}, {"of": "Backwards from the path's end over saddle 2. The molecule can desorb instead, so this doesn't rank gases by how readily they react.", "rates": [{"celsius": 25, "log10_per_second": {"r²SCAN+rVV10": -21.8, "HSE06-D3(BJ)": -21.2, "rev-vdW-DF2": -19.6, "RPBE": null}, "spread_in_decades": 2.2}, {"celsius": 250, "log10_per_second": {"r²SCAN+rVV10": -8.2, "HSE06-D3(BJ)": -7.8, "rev-vdW-DF2": -6.9, "RPBE": null}, "spread_in_decades": 1.3}, {"celsius": 600, "log10_per_second": {"r²SCAN+rVV10": -1.0, "HSE06-D3(BJ)": -0.8, "rev-vdW-DF2": -0.3, "RPBE": null}, "spread_in_decades": 0.7}]}]}, "notes": ["Where two minima follow each other on the path, the saddle between them wasn't located. They can differ in conformation or in bonding.", "No saddle was located between the path's start and intermediate 1. But a chain of 34 DFT points joins them, in steps of at most 0.45 Å for an atom and 0.15 Å for a bond, and in r²SCAN+rVV10 its top lies at -0.07 eV, against +0.03 eV for saddle 2.", "No saddle was located between intermediate 3 and intermediate 4. But a chain of 14 DFT points joins them, in steps of at most 0.45 Å for an atom and 0.15 Å for a bond, and in r²SCAN+rVV10 its top lies at -1.55 eV, against +0.03 eV for saddle 2."], "states": {"about": "All of these are r²SCAN+rVV10's, unless a key names another method. An atom's number is its place in the cell, and a bonded neighbour is any atom within about 1.3 times the sum of the covalent radii, which at a saddle can be a mere contact. Energies count from the surface before the step, with any arriving gas far away. An imaginary wavenumber is from DFT's curvature along a direction that the optimiser's model gave, so its size is roughly a lower limit. Stiff vibrations are the harmonic ones above 1300 cm⁻¹, of the atoms around the reacting bonds alone. A slab's gap and edges are those of the whole thin slab at its k-points, surface states and underside included, so they aren't the material's own. Where a molecule has no bound empty level, its LUMO is a state of its box. The dipole is the whole cell's, and is positive where its positive end is on top. Bader's charges are from VASP's smooth valence density, in basins that critic2 found, and in tests lay up to 0.23 e from those of our DFT code (about 6% of Si's, and 10% of H's). ", "in_order": [{"state": "the surface before the step", "is": "a minimum", "lengths_Å": {"Si85–S157": 2.16}, "bonded_neighbours_Å": {"Si85": "N99 1.70, N94 1.72, N79 1.73, S157 2.16", "S157": "H158 1.34, Si85 2.16"}, "bader_charges_e": {"Si85": 3.0, "S157": -0.72}, "gap_eV": {"r²SCAN+rVV10": 3.91, "HSE06-D3(BJ)": 4.36}, "band_edges_from_the_vacuum_eV": {"r²SCAN+rVV10": {"highest_filled": -4.55, "lowest_empty": -0.64}, "HSE06-D3(BJ)": {"highest_filled": -5.16, "lowest_empty": -0.8}}, "dipole_e_Å": 0.5}, {"state": "the first arriving gas", "is": "a molecule of HF", "lengths_Å": {"F159–H160": 0.92}, "stiff_vibrations_per_cm": [4055], "bonded_neighbours_Å": {"F159": "H160 0.92", "H160": "F159 0.92"}, "bader_charges_e": {"F159": -0.77, "H160": 0.77}, "homo_lumo_gap_eV": {"r²SCAN+rVV10": 9.72, "HSE06-D3(BJ)": 10.73}}, {"state": "the second arriving gas", "is": "a molecule of H₂O", "lengths_Å": {"O161–H162": 0.96}, "stiff_vibrations_per_cm": [1629, 3778, 3882], "bonded_neighbours_Å": {"O161": "H162 0.96, H163 0.96", "H162": "O161 0.96"}, "bader_charges_e": {"O161": -1.25, "H162": 0.62}, "homo_lumo_gap_eV": {"r²SCAN+rVV10": 7.19, "HSE06-D3(BJ)": 7.95}}, {"state": "the adsorbed complex", "is": "a minimum off the path, the lowest that was found with the gas whole, which may lie at another site", "energy_eV": -1.48, "lengths_Å": {"O161–H160": 3.98, "F159–H160": 1.03, "O161–H162": 0.98, "H160–N140": 1.46, "H162–N134": 1.86}, "bonded_neighbours_Å": {"N134": "H136 1.02, H138 1.02, Si87 1.75", "N140": "H146 1.02, H144 1.02, Si89 1.75", "F159": "H160 1.03", "H160": "F159 1.03", "O161": "H163 0.98, H162 0.98", "H162": "O161 0.98"}, "bader_charges_e": {"N134": -1.61, "N140": -1.66, "F159": -0.81, "H160": 0.69, "O161": -1.35, "H162": 0.65, "sum over the atoms from the gas": -0.18}, "gap_eV": {"r²SCAN+rVV10": 4.24, "HSE06-D3(BJ)": 4.82}, "dipole_e_Å": -0.11}, {"state": "the path's start", "is": "a minimum", "energy_eV": -1.18, "lengths_Å": {"Si85–F159": 4.92, "O161–H160": 1.49, "S157–H162": 2.49, "F159–H160": 0.99, "O161–H162": 0.97, "Si85–S157": 2.16}}, {"state": "intermediate 1", "is": "a minimum", "energy_eV": -0.28, "lengths_Å": {"Si85–F159": 2.91, "O161–H160": 0.97, "S157–H162": 2.69, "F159–H160": 2.71, "O161–H162": 1.0, "Si85–S157": 2.17}, "other_bonds_since_the_reactants": "N139–H163 formed, and O161–H163 parted"}, {"state": "saddle 1", "is": "a saddle", "energy_eV": -0.06, "lengths_Å": {"Si85–F159": 1.91, "O161–H160": 0.98, "S157–H162": 2.81, "F159–H160": 2.73, "O161–H162": 0.98, "Si85–S157": 2.26}, "angles_deg": {"H160–F159–Si85": 112, "S157–Si85–F159": 70, "F159–H160–O161": 80, "H162–O161–H160": 100, "O161–H162–S157": 144, "Si85–S157–H162": 75}, "imaginary_wavenumber_per_cm": 213, "bonded_neighbours_Å": {"Si85": "N99 1.72, N94 1.75, N79 1.87, F159 1.91, S157 2.26", "S157": "H158 1.35, Si85 2.26", "F159": "Si85 1.91", "H160": "O161 0.98", "O161": "H160 0.98, H162 0.98", "H162": "O161 0.98"}, "bader_charges_e": {"Si85": 3.01, "S157": -0.57, "F159": -0.86, "H160": 0.65, "O161": -1.33, "H162": 0.68}, "gap_eV": {"r²SCAN+rVV10": 3.89, "HSE06-D3(BJ)": 4.46}, "dipole_e_Å": 0.17, "other_bonds_since_the_reactants": "N139–H163 formed, and O161–H163 parted"}, {"state": "intermediate 2", "is": "a minimum", "energy_eV": -0.09, "lengths_Å": {"Si85–F159": 1.89, "O161–H160": 0.98, "S157–H162": 2.83, "F159–H160": 2.74, "O161–H162": 0.98, "Si85–S157": 2.29}, "other_bonds_since_the_reactants": "N139–H163 formed, and O161–H163 parted"}, {"state": "saddle 2", "is": "a saddle", "energy_eV": 0.03, "lengths_Å": {"Si85–F159": 1.73, "O161–H160": 0.97, "S157–H162": 2.22, "F159–H160": 2.39, "O161–H162": 0.98, "Si85–S157": 2.68}, "angles_deg": {"H160–F159–Si85": 114, "S157–Si85–F159": 65, "F159–H160–O161": 122, "H162–O161–H160": 102, "O161–H162–S157": 158, "Si85–S157–H162": 91}, "bonded_neighbours_Å": {"Si85": "N99 1.71, N94 1.74, N79 1.83, F159 1.73, S157 2.68", "S157": "H158 1.35, Si85 2.68", "F159": "Si85 1.73", "H160": "O161 0.97", "O161": "H160 0.97, H162 0.98", "H162": "O161 0.98"}, "bader_charges_e": {"Si85": 3.0, "S157": -0.51, "F159": -0.88, "H160": 0.65, "O161": -1.3, "H162": 0.64}, "gap_eV": {"r²SCAN+rVV10": 3.91, "HSE06-D3(BJ)": 4.53}, "dipole_e_Å": 0.08, "other_bonds_since_the_reactants": "N139–H163 formed, and O161–H163 parted"}, {"state": "intermediate 3", "is": "a minimum", "energy_eV": -1.58, "lengths_Å": {"Si85–F159": 1.59, "O161–H160": 0.96, "S157–H162": 2.03, "F159–H160": 4.27, "O161–H162": 1.02, "Si85–S157": 4.39}, "bonded_neighbours_Å": {"Si85": "F159 1.59, N99 1.69, N79 1.71, N94 1.73", "S157": "H158 1.34", "F159": "Si85 1.59", "H160": "O161 0.96", "O161": "H160 0.96, H162 1.02", "H162": "O161 1.02"}, "bader_charges_e": {"Si85": 3.15, "S157": -0.57, "F159": -0.87, "H160": 0.65, "O161": -1.34, "H162": 0.63}, "gap_eV": {"r²SCAN+rVV10": 3.69, "HSE06-D3(BJ)": 4.09}, "dipole_e_Å": 0.02, "other_bonds_since_the_reactants": "N139–H163 formed, and O161–H163 parted"}, {"state": "intermediate 4", "is": "a minimum", "energy_eV": -1.56, "lengths_Å": {"Si85–F159": 1.6, "O161–H160": 0.97, "S157–H162": 2.09, "F159–H160": 2.32, "O161–H162": 1.01, "Si85–S157": 4.45}, "other_bonds_since_the_reactants": "N139–H163 formed, and O161–H163 parted"}, {"state": "saddle 3", "is": "a saddle", "energy_eV": -1.37, "lengths_Å": {"Si85–F159": 1.61, "O161–H160": 0.97, "S157–H162": 1.77, "F159–H160": 2.14, "O161–H162": 1.13, "Si85–S157": 4.48}, "angles_deg": {"H160–F159–Si85": 109, "S157–Si85–F159": 22, "F159–H160–O161": 132, "H162–O161–H160": 100, "O161–H162–S157": 168, "Si85–S157–H162": 62}, "imaginary_wavenumber_per_cm": 657, "bonded_neighbours_Å": {"Si85": "F159 1.61, N99 1.69, N79 1.71, N94 1.72", "S157": "H158 1.34", "F159": "Si85 1.61", "H160": "O161 0.97", "O161": "H160 0.97, H162 1.13, H163 1.16", "H162": "O161 1.13"}, "bader_charges_e": {"Si85": 3.14, "S157": -0.51, "F159": -0.87, "H160": 0.65, "O161": -1.26, "H162": 0.55}, "gap_eV": {"r²SCAN+rVV10": 4.09, "HSE06-D3(BJ)": 4.63}, "dipole_e_Å": -0.04, "other_bonds_since_the_reactants": "O161–H163 parted"}, {"state": "the path's end", "is": "a minimum", "energy_eV": -1.76, "lengths_Å": {"Si85–F159": 1.62, "O161–H160": 0.97, "S157–H162": 1.36, "F159–H160": 2.03, "O161–H162": 1.96, "Si85–S157": 6.22}, "bonded_neighbours_Å": {"Si85": "F159 1.62, N99 1.69, N94 1.71, N79 1.71", "S157": "H158 1.34, H162 1.36", "F159": "Si85 1.62", "H160": "O161 0.97", "O161": "H160 0.97, H163 0.99", "H162": "S157 1.36"}, "bader_charges_e": {"Si85": 3.14, "S157": -0.04, "F159": -0.87, "H160": 0.65, "O161": -1.33, "H162": 0.09}, "gap_eV": {"r²SCAN+rVV10": 3.99, "HSE06-D3(BJ)": 4.56}, "dipole_e_Å": 0.22}, {"state": "the surface after the step", "is": "a minimum", "lengths_Å": {"Si85–F159": 1.62}, "stiff_vibrations_per_cm": [1525, 1576, 3371, 3450, 3503, 3509, 3595, 3610], "bonded_neighbours_Å": {"Si85": "F159 1.62, N99 1.70, N94 1.71, N79 1.71", "F159": "Si85 1.62"}, "bader_charges_e": {"Si85": 3.14, "F159": -0.87}, "gap_eV": {"r²SCAN+rVV10": 3.91, "HSE06-D3(BJ)": 4.38}, "band_edges_from_the_vacuum_eV": {"r²SCAN+rVV10": {"highest_filled": -4.52, "lowest_empty": -0.61}, "HSE06-D3(BJ)": {"highest_filled": -5.15, "lowest_empty": -0.77}}, "dipole_e_Å": 0.52}, {"state": "the first leaving gas", "is": "a molecule of H₂O", "lengths_Å": {"O161–H160": 0.96}, "stiff_vibrations_per_cm": [1638, 3781, 3884], "bonded_neighbours_Å": {"H160": "O161 0.96", "O161": "H163 0.96, H160 0.96"}, "bader_charges_e": {"H160": 0.62, "O161": -1.25}, "homo_lumo_gap_eV": {"r²SCAN+rVV10": 7.19, "HSE06-D3(BJ)": 7.95}}, {"state": "the second leaving gas", "is": "a molecule of H₂S", "lengths_Å": {"S157–H162": 1.34}, "stiff_vibrations_per_cm": [2693, 2707], "bonded_neighbours_Å": {"S157": "H158 1.34, H162 1.34", "H162": "S157 1.34"}, "bader_charges_e": {"S157": 0.1, "H162": -0.05}, "homo_lumo_gap_eV": {"r²SCAN+rVV10": 6.15, "HSE06-D3(BJ)": 6.45}}]}, "structures": {"about": "Positions in Å of the reacting groups and the atoms that hold them, with the vacuum along +z. The minima and saddles are r²SCAN+rVV10's. The slab is periodic in its plane, so two bonded atoms may be printed a cell apart.", "the path's start": "N79 1.95 1.38 11.57; Si85 1.52 2.24 13.01; N94 2.19 3.81 13.16; N99 -0.17 2.43 12.93; N139 4.45 4.72 14.50; S157 2.01 1.38 14.93; H158 1.58 0.14 14.67; F159 2.25 5.53 16.59; H160 2.77 4.71 16.79; O161 3.68 3.54 16.84; H162 3.18 2.73 16.67; H163 4.10 3.77 15.96", "saddle 1": "N79 1.96 1.42 11.65; Si85 1.49 2.21 13.28; N94 2.19 3.81 13.14; N99 -0.18 2.33 12.92; N139 4.34 4.96 14.41; S157 2.70 1.10 14.84; H158 3.65 0.42 14.16; F159 0.84 2.64 15.03; H160 1.81 5.03 15.93; O161 2.48 4.43 16.30; H162 2.10 3.57 16.04; H163 3.75 4.64 15.23", "saddle 2": "N79 1.96 1.41 11.67; Si85 1.47 2.21 13.25; N94 2.20 3.79 13.17; N99 -0.19 2.39 12.88; N139 4.40 4.94 14.39; S157 3.04 0.89 14.97; H158 4.12 0.26 14.46; F159 0.99 2.31 14.90; H160 2.26 3.85 16.20; O161 3.18 3.66 16.47; H162 3.27 2.72 16.20; H163 4.04 4.44 15.26", "saddle 3": "N79 1.97 1.40 11.54; Si85 1.51 2.25 12.95; N94 2.17 3.82 13.18; N99 -0.17 2.41 12.94; N139 4.43 4.68 14.52; S157 4.20 0.18 15.88; H158 5.07 -0.01 16.89; F159 1.94 1.44 14.28; H160 2.63 2.83 15.75; O161 3.51 2.97 16.14; H162 3.90 1.91 16.10; H163 4.01 3.73 15.44", "the path's end": "N79 1.98 1.40 11.54; Si85 1.54 2.25 12.96; N94 2.19 3.81 13.17; N99 -0.15 2.40 12.95; N139 4.43 4.71 14.52; S157 5.42 -0.46 16.99; H158 5.14 -0.36 18.30; F159 2.01 1.41 14.26; H160 3.21 2.09 15.76; O161 4.03 2.42 16.15; H162 4.96 0.78 16.71; H163 4.21 3.26 15.67"}, "notes_on_the_results": {"doubts": ["One of the potential's lowest adsorbed complexes reacted as DFT relaxed it, by this step or another, so there may be a way with no barrier."]}, "run_times": ["relaxations with the learned potential PET-MAD and D3(BJ) (158 atoms): 125 s on 8 vCPUs (AMD EPYC).", "search for the step's paths with the learned potential PET-MAD and D3(BJ) (163 atoms): 14,204 s on 16 vCPUs (AMD EPYC).", "starts for a second search with the learned potential PET-MAD and D3(BJ) (163 atoms): 671 s on 8 vCPUs (AMD EPYC).", "searches for saddles and their ends with a learned potential, and not DFT (163 atoms): 152 s on one shared H100.", "search for the lowest product with the learned potential PET-MAD and D3(BJ), 2 runs (160 to 163 atoms): 470 to 530 s each on 16 vCPUs (AMD EPYC).", "first guesses at the step's saddles with the learned potential PET-MAD and D3(BJ) (160 atoms): 666 s on 16 vCPUs (AMD EPYC).", "relaxations with a learned potential, and not DFT (157 atoms): 24 s on one shared H100.", "checks of the proposed structures with the learned potential PET-MAD and D3(BJ) (160 atoms): 37 s on 8 vCPUs (Intel Xeon).", "search for adsorbed complexes with the learned potential PET-MAD and D3(BJ), 6 runs (163 atoms): 584 to 1,112 s each on 16 vCPUs (AMD EPYC, Intel Xeon).", "single points of a molecule or a capped cluster in HSE06-D3(BJ), ωB97M-V, r²SCAN+rVV10, in a triple-zeta basis, in PySCF, 3 runs (2 to 17 atoms): 10 to 129 s each on 8 vCPUs (AMD EPYC).", "CCSD(T) of a molecule or a capped cluster in a triple-zeta basis, with MP2 in a quadruple-zeta one, in PySCF (17 atoms): 243 s on 16 vCPUs (Intel Xeon).", "CCSD(T) of a molecule or a capped cluster in a triple-zeta basis, with MP2 in a quadruple-zeta one, in PySCF, 2 runs (2 to 3 atoms): 6 to 10 s each on 8 vCPUs (AMD EPYC)."]}